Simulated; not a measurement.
{"series": "Re adatoms on metals' fcc (100) faces", "what_changes": "the substrate's metal", "about": "These values are gathered from the members' own records, and the series may have further members that aren't given here. A pair of members is compared in the methods that have both. The methods disagree on it if two put it in opposite orders, each by more than any stated margin, and it's otherwise too close to tell if one is within that margin. Signs are counted likewise. A percentage is null where the mean size is within the margin. Agreement between methods doesn't show that they're right.", "quantities": [{"quantity": "barrier for hopping, in the easiest direction, in eV", "methods_and_checks": ["Plane-wave PAW in the DFT code. Sites and paths were searched on a learned potential that was corrected to each member's first method, and were converged in every semilocal one, while any hybrid's values are single points. A barrier for hopping is the highest saddle on the lowest route that was found from the adatom's lowest site to a copy of it, less that site's energy. On flat faces, mostly of metals, r²SCAN+rVV10's barriers have a median error of 26% against 87 measurements, which misses our mark of 20%."], "members": [{"member": "fcc Co(100)", "note": "Its own record lists a doubt.", "RPBE": 1.03, "r²SCAN+rVV10": 0.767}, {"member": "Ni(100)", "note": "Its own record lists a doubt, and the adatom is only metastable on the surface. A rearranged structure has an adsorption energy of -5.66 eV in RPBE.", "RPBE": 1.158, "r²SCAN+rVV10": 0.995}, {"member": "Cu(100)", "note": "Its own record lists a doubt.", "r²SCAN+rVV10": 0.7, "PBEsol": 0.901, "RPBE": 0.693}, {"member": "Rh(100)", "note": "Its own record lists a doubt, and the adatom is only metastable on the surface. A rearranged structure has an adsorption energy of -6.90 eV in r²SCAN+rVV10.", "r²SCAN+rVV10": 1.618, "PBEsol": 1.629, "RPBE": 1.519}, {"member": "Ag(100)", "r²SCAN+rVV10": 0.61, "PBEsol": 0.816, "RPBE": 0.57}, {"member": "Ir(100)", "r²SCAN+rVV10": 1.619, "PBEsol": 1.635, "RPBE": 1.491}], "agreement": {"margin": 0.02, "r²SCAN+rVV10 against RPBE": {"on_each_member's_sign": {"agree": 6, "disagree": 0}, "on_each_pair's_order": {"agree": 14, "disagree": 0, "too_close_to_tell": 1}, "mean_difference": -0.0253, "mean_absolute_difference_as_percent_of_the_mean_size": 10.8, "mean_absolute_difference_in_changes_between_members_as_percent_of_their_mean_size": 38.2}, "PBEsol against RPBE": {"on_each_member's_sign": {"agree": 4, "disagree": 0}, "on_each_pair's_order": {"agree": 5, "disagree": 0, "too_close_to_tell": 1}, "mean_difference": 0.177, "mean_absolute_difference_as_percent_of_the_mean_size": 16.6, "mean_absolute_difference_in_changes_between_members_as_percent_of_their_mean_size": 12.9}}}, {"quantity": "adsorption energy, in eV", "methods_and_checks": ["Plane-wave PAW in the DFT code. Sites and paths were searched on a learned potential that was corrected to each member's first method, and were converged in every semilocal one, while any hybrid's values are single points. An adsorption energy is from the clean slab and the free atom, and is negative where the atom binds. Against 26 measured adsorption energies of metal atoms, nearly all on metals, r²SCAN+rVV10's median error is 26% (0.53 eV; always guessing the measured median gives 15%), and it binds too strongly in 21. That misses our mark of 10%."], "members": [{"member": "fcc Co(100)", "note": "Its own record lists a doubt.", "RPBE": -4.314, "r²SCAN+rVV10": -4.419}, {"member": "Ni(100)", "note": "Its own record lists a doubt, and the adatom is only metastable on the surface. A rearranged structure has an adsorption energy of -5.66 eV in RPBE.", "RPBE": -4.393, "r²SCAN+rVV10": -5.14}, {"member": "Cu(100)", "note": "Its own record lists a doubt.", "r²SCAN+rVV10": -3.562, "PBEsol": -3.953, "RPBE": -2.683}, {"member": "Rh(100)", "note": "Its own record lists a doubt, and the adatom is only metastable on the surface. A rearranged structure has an adsorption energy of -6.90 eV in r²SCAN+rVV10.", "r²SCAN+rVV10": -6.45, "PBEsol": -7.095, "RPBE": -5.551}, {"member": "Ag(100)", "r²SCAN+rVV10": -2.608, "PBEsol": -2.921, "RPBE": -1.806}, {"member": "Ir(100)", "r²SCAN+rVV10": -7.064, "PBEsol": -7.644, "RPBE": -6.1}, {"member": "Au(100)", "note": "Its own record lists a doubt, and the adatom is only metastable on the surface. A rearranged structure has an adsorption energy of -4.54 eV in r²SCAN+rVV10.", "r²SCAN+rVV10": -3.913, "PBEsol": -4.319, "RPBE": -3.036}], "agreement": {"margin": 0.02, "all methods": {"on_each_member's_sign": {"agree": 7, "disagree": 0}, "on_each_pair's_order": {"agree": 21, "disagree": 0}}, "r²SCAN+rVV10 against RPBE": {"on_each_member's_sign": {"agree": 7, "disagree": 0}, "on_each_pair's_order": {"agree": 21, "disagree": 0}, "mean_difference": -0.753, "mean_absolute_difference_as_percent_of_the_mean_size": 18.9, "mean_absolute_difference_in_changes_between_members_as_percent_of_their_mean_size": 14.8}, "PBEsol against RPBE": {"on_each_member's_sign": {"agree": 5, "disagree": 0}, "on_each_pair's_order": {"agree": 10, "disagree": 0}, "mean_difference": -1.35, "mean_absolute_difference_as_percent_of_the_mean_size": 35.2, "mean_absolute_difference_in_changes_between_members_as_percent_of_their_mean_size": 9.9}}}, {"quantity": "barrier for exchange with a surface atom, in eV", "methods_and_checks": ["Plane-wave PAW in the DFT code. Sites and paths were searched on a learned potential that was corrected to each member's first method, and were converged in every semilocal one, while any hybrid's values are single points. In an exchange the adatom takes a surface atom's place, and that atom becomes the adatom. On flat faces, mostly of metals, r²SCAN+rVV10's barriers have a median error of 26% against 87 measurements, which misses our mark of 20%."], "members": [{"member": "Ni(100)", "note": "Its own record lists a doubt, and the adatom is only metastable on the surface. A rearranged structure has an adsorption energy of -5.66 eV in RPBE.", "RPBE": 0.735, "r²SCAN+rVV10": 1.001}, {"member": "Cu(100)", "note": "Its own record lists a doubt.", "r²SCAN+rVV10": 0.674, "PBEsol": 0.53, "RPBE": 0.473}, {"member": "Rh(100)", "note": "Its own record lists a doubt, and the adatom is only metastable on the surface. A rearranged structure has an adsorption energy of -6.90 eV in r²SCAN+rVV10.", "r²SCAN+rVV10": 0.624, "PBEsol": 0.63, "RPBE": 0.469}, {"member": "Ag(100)", "r²SCAN+rVV10": 0.442, "PBEsol": 0.364, "RPBE": 0.235}, {"member": "Ir(100)", "r²SCAN+rVV10": 0.784, "PBEsol": 0.856, "RPBE": 0.656}], "agreement": {"margin": 0.02, "r²SCAN+rVV10 against RPBE": {"on_each_member's_sign": {"agree": 5, "disagree": 0}, "on_each_pair's_order": {"agree": 9, "disagree": 0, "too_close_to_tell": 1}, "mean_difference": 0.191, "mean_absolute_difference_as_percent_of_the_mean_size": 37.3, "mean_absolute_difference_in_changes_between_members_as_percent_of_their_mean_size": 27.6}, "PBEsol against RPBE": {"on_each_member's_sign": {"agree": 4, "disagree": 0}, "on_each_pair's_order": {"agree": 5, "disagree": 0, "too_close_to_tell": 1}, "mean_difference": 0.137, "mean_absolute_difference_as_percent_of_the_mean_size": 29.8, "mean_absolute_difference_in_changes_between_members_as_percent_of_their_mean_size": 36.4}}}]}